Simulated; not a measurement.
{"formula": "CaIn15Sn4", "space_group": "P4/mmm", "property": "optical response and colour of a metal", "method": {"name": "r²SCAN", "program": "dft", "known_error": "In our tests on 21 metals, its reflectance near 633 nm missed the measured one by 4 percentage points in the median, but by 19 to 28 in copper, TiN and AuAl₂, and in an earlier test by 38 in VN."}, "notes": ["The spectrum is that of independent particles, without local fields or spin–orbit coupling. The free electrons' damping isn't calculated, but taken as 0.1 eV. The transitions between bands are smeared by 0.1 eV, and their lifetimes, which would smooth peaks and dips, are left out.", "A reflectance is a flat surface's at normal incidence, and the colour is that of its mirror reflection in daylight. They and ε are means over polarisations. The film is free-standing and has that mean ε, and the sunlight is AM1.5G. The sphere is far smaller than the wavelength, and a value for a range is a mean over photon energy.", "The lowest plasmon is taken as the first energy at which ε₁ rises through zero with an ε₂ under 2, or under 5 if that zero is sharp. The strongest peak of energy loss can lie far higher. Over 8 eV ε₁ often grazes zero, so the plasmon can be many eV wide, and another zero could have counted. Its energy hasn't been tested against measurement.", "The remaining notes are on the crystal's structure and ground state.", "r²SCAN puts grey tin, the reference for Sn, about 0.1 eV per atom too far below white tin, the metal (against the real difference in Mehl et al., arXiv:2010.07168). So a metal's formation energy can be about 0.1 eV too high for each Sn atom, as our fit to measured intermetallics also finds, with a wide scatter. That changes its energy above the hull only where elemental Sn is a competing phase."], "structure": {"cell": {"a": 4.834, "c": 22.795}, "sites": [["Ca", "1a", 0, 0, 0], ["In", "1c", 0.5, 0.5, 0], ["In", "2e", 0, 0.5, 0.5], ["In", "2h", 0.5, 0.5, 0.204], ["In", "2h", 0.5, 0.5, 0.4022], ["In", "4i", 0, 0.5, 0.1002], ["In", "4i", 0, 0.5, 0.3001], ["Sn", "2g", 0, 0, 0.1894], ["Sn", "2g", 0, 0, 0.3971]], "relaxed_in": "r²SCAN", "starting_structure": "a calculated one from the Alexandria database"}, "values": {"unscreened_plasma_energy_of_free_electrons_eV": 5.9, "least_unscreened_plasma_energy_over_polarisations_eV": 5.35, "polarisation_of_plasmon_and_onset": "across c", "lowest_plasmon_eV": 11.44, "interband_onset_eV": null, "reflectance_percent": {"450 nm": 86, "550 nm": 87, "633 nm": 87, "650 nm": 86}, "permittivity_at_633_nm": {"ε1": -40, "ε2": 22}, "interband_ε2": {"0.5 eV": 225, "0.75 eV": 118, "1 eV": 72, "1.25 eV": 48, "1.5 eV": 39, "2 eV": 20, "3 eV": 6.2, "5 eV": 1.5}, "plasmonic_quality_−ε1/ε2_at_633_nm": 1.8, "colour_CIELAB": {"L*": 95, "a*": 0, "b*": 0, "C*": 0}, "sunlight_absorbed_by_an_opaque_piece_percent": 13, "daylight_through_a_10_nm_film_percent": 13, "width_of_hyperbolic_range_eV": 0.0, "absorption_of_a_small_sphere_in_water_um2_per_um3": {"400 to 700 nm": 4.8, "700 to 1350 nm": 1.3}, "mean_interband_ε2_from_800_to_2500_nm": 87}, "ground_state": {"method": "r²SCAN", "program": "dft", "energy_above_hull_meV_per_atom": 74, "magnetic_order": "none"}, "notes_on_the_results": {"notes": ["The free electrons' plasma energy is 5.90 eV (6.2 across c and 5.4 along c). The plasmon is given for light polarised across c, where the crystal conducts best. With the transitions between bands, the lowest plasmon lies at 11.44 eV, where that polarisation's ε₁ rises through zero and ε₂, with the free electrons' part, is 0.11.", "For light polarised across c, the ε₂ of the transitions between bands is already over 1 at 0.3 eV, the lowest energy that is looked at, so no onset is given. A clear window, in which it stays under 1 just above the plasmon, is looked for only where the plasmon lies under 5 eV.", "The absorption of a small sphere of it in water has no strong, clear peak between 0.5 and 5 eV, but rises to 85 μm² per μm³ by 5 eV. The sphere's plasmon needs ε₁ near −3.5 and a small ε₂."]}, "run_times": {"this_property": ["r²SCAN single point with independent-particle optics (20 atoms, 128 k-points, 64-point k-mesh for the optics, 285 bands, k·p interpolation between the k-points): 9.2 min on 4 vCPUs (Intel Xeon)."]}}